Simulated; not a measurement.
{"formula": "FeCoSn2", "space_group": "P2/m", "property": "electric field gradients and quadrupole couplings", "method": {"name": "r²SCAN", "program": "dft", "known_error": "In our tests on 74 crystals, none a known magnet or with a U, 83 quadrupole couplings lay typically 10% from the measured ones, but small ones can be far off, and in four salts with nearly degenerate d orbitals Fe's Mössbauer splittings were mostly 1.6 to 3 times too large."}, "notes": ["The gradients are for atoms at rest. Vzz is the tensor's principal value of largest size. A coupling is the size of eQVzz/h, for the isotope's tabulated quadrupole moment Q (Stone, IAEA, INDC(NDS)-0833, 2021). A site's number counts its element's sites in the structure's order.", "Spin–orbit coupling is left out, which can move the gradients at and beside Sn. In our tests it moved some heavy elements' by next to nothing, and Bi's in Bi₂Se₃ by over half.", "The gradients are those of the magnetic state, whose order, uneven filling of the orbitals or slight distortion can give a site a gradient or an asymmetry that the structure's symmetry forbids. Where it makes a site's atoms differ, the largest is given. An NQR line leaves out the hyperfine field of that order, which would split it.", "The remaining notes are on the crystal's structure and ground state.", "r²SCAN puts the magnetic metals Cr, Fe and Co too low in energy beside many of their compounds, so one that has been made can seem unstable, most of all where that element is among its competing phases. r²SCAN puts grey tin, the reference for Sn, about 0.1 eV per atom too far below white tin, the metal (against the real difference in Mehl et al., arXiv:2010.07168). So a metal's formation energy can be about 0.1 eV too high for each Sn atom, as our fit to measured intermetallics also finds, with a wide scatter. That changes its energy above the hull only where elemental Sn is a competing phase.", "r²SCAN can give a metal moments that are too large, or that the real one lacks, and can choose the wrong order."], "caution": "Some of these results are doubtful; see the notes after them.", "structure": {"cell": {"a": 5.176, "b": 4.36, "c": 9.415, "beta": 92.11}, "sites": [["Fe", "1a", 0, 0, 0], ["Fe", "1c", 0, 0, 0.5], ["Fe", "1d", 0.5, 0, 0], ["Co", "1g", 0.5, 0, 0.5], ["Co", "2m", 0.225, 0, 0.7443], ["Sn", "2m", 0.2703, 0, 0.2501], ["Sn", "2n", 0.2444, 0.5, 0.9079], ["Sn", "2n", 0.2599, 0.5, 0.586]], "relaxed_in": "r²SCAN", "starting_structure": "a calculated one from the Materials Project"}, "values": {"sites": {"Fe1": {"Vzz_1e21_V_per_m2": -4.17, "asymmetry": 0.41}, "Fe2": {"Vzz_1e21_V_per_m2": -4.78, "asymmetry": 0.46}, "Fe3": {"Vzz_1e21_V_per_m2": -3.9, "asymmetry": 0.87}, "Co1": {"Vzz_1e21_V_per_m2": 4.16, "asymmetry": 0.66, "Vzz_axis": "along b", "isotope": "59Co", "quadrupole_coupling_size_MHz": 42.3, "highest_NQR_line_MHz": 8.64}, "Co2": {"Vzz_1e21_V_per_m2": 3.02, "asymmetry": 0.35, "Vzz_axis": "along b", "isotope": "59Co", "quadrupole_coupling_size_MHz": 30.7, "highest_NQR_line_MHz": 6.49}, "Sn1": {"Vzz_1e21_V_per_m2": 43.2, "asymmetry": 0.04}, "Sn2": {"Vzz_1e21_V_per_m2": -21.1, "asymmetry": 0.06}, "Sn3": {"Vzz_1e21_V_per_m2": -21.1, "asymmetry": 0.29}}}, "ground_state": {"method": "r²SCAN", "program": "dft", "energy_above_hull_meV_per_atom": 178, "magnetic_order": "antiferromagnetic"}, "notes_on_the_results": {"notes": ["By Löwdin's projections, Co1's d orbitals hold 7.99 electrons, and dxy + dx²−y² − (dxz + dyz)/2 − dz² is +0.04, with z along the axis of Vzz; Co2's d orbitals hold 7.99 electrons, and dxy + dx²−y² − (dxz + dyz)/2 − dz² is −0.01, with z along the axis of Vzz. These counts move charge from anions to cations, so they compare only between sites with like neighbours, and to about 0.03 electron. A positive imbalance makes Vzz more positive, but uneven p orbitals, which aren't counted, often outweigh it.", "At Fe1, Fe2, Fe3, Sn1, Sn2 and Sn3, a coarser mesh of k-points may change the gradient by up to a quarter, or by 0.04 × 10²¹ V/m² where it is small.", "Where the asymmetry is near 1, Vzz's sign and axis say little.", "The remaining notes are on the crystal's structure and ground state.", "Against the structure on which the magnetic orders were first compared, the lowest one's relaxation strains the crystal by up to 1.7% and shifts atoms by up to 0.09 Å."]}, "run_times": {"this_property": ["r²SCAN single point with electric field gradients, 2 runs (24 atoms, spin-polarised): 1.9 min (224 k-points) and 2.9 min (450 k-points) on 16 vCPUs (AMD EPYC).", "r²SCAN single point (24 atoms, 224 k-points, spin-polarised): 2.0 min on 16 vCPUs (AMD EPYC).", "Together these used 1.8 vCPU-hours."]}}